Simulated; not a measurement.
{"material": "TiPt₈ on CdSe(0001)", "family": "metallic compounds on III–V and II–VI semiconductors", "design": {"semiconductor": "CdSe", "face": "(0001)", "contact": "TiPt8"}, "name": "TiPt₈ on CdSe(0001)", "semiconductor": "CdSe", "semiconductor_face": "(0001)", "contact": "TiPt8", "contact_structure": "relaxed from COD 1522696", "contact_space_group": "I4/mmm", "spin": "none, so any magnetic order is left out", "terminating_element": null, "segregated_element": null, "method": "Periodic cells of alternating semiconductor and contact, each with two interfaces and its own orientation of the contact, which takes the strain. The learned potential PET-MAD chose each cell's endings and arrangement. Our DFT code then relaxed all but the semiconductor's middle in r²SCAN (PAW, 480 eV). A barrier joins r²SCAN's Fermi level to the bulk's HSE06 band edges through the electrostatic potential in that middle, with spin–orbit coupling in the valence edge. It is the named face's, and the interface energy is the mean of that face's and the opposite one's. The interface energy is against the bulk semiconductor and the strained contact, whose strain energy is the learned potential's, at the chemical potentials given, which are in the middle of any range that is left free, and against the pure element for any added atoms. That with no reservoir has each cell at the potentials that favour it least, of those that the two crystals allow. A relaxation has settled once its forces are under 0.12 eV/Å and the next step promises under 0.03 eV, or once they are under 0.35 eV/Å and two steps have gained under 0.03 eV.", "check_against_measurements": {"summary": "This method failed its comparison with measurements on such contacts. Against 47 published barriers of cleanly laid contacts on III–V crystals, nearly all pure metals and two on an antimony-covered face, it was 0.30 eV off (root mean square), and 0.19 eV too low on average. The difference between two contacts on one crystal was 0.22 eV off, which is worse than the 0.17 eV of predicting none, though the difference between two semiconductors under one metal did beat that. These compounds, the ordered alloys and interface energies are unchecked. So these values are this method's, and aren't known to be a real contact's.", "properties": {}}, "notes": ["on this polar face the barrier is rough, as the potential's slope in the semiconductor's middle is followed in a straight line to the face", "every interface is clean and at 0 K; the search lets the outer 3 to 4 Å of each crystal mix, which for a reactive metal can take up most or all of the contact, as that may be only 11 Å thick", "the search is short and can miss the lowest arrangement, and the barriers have no image lowering or band bending", "the k-mesh is shifted to leave out the zone's centre, so states at a band's very edge aren't sampled; a negative barrier means that the Fermi level lies in the band, and its size is rough", "VASP supplied the band edges' small steps from the k-mesh to the true extrema, and the spin–orbit shift", "the search could add or remove outer atoms, so the element that meets the contact needn't be the one that usually ends this face", "the comparison with measurements above has no II–VI crystal; in a separate one, electron barriers on ZnS, ZnTe and CdTe were nearly 0.4 eV too low"], "caution": "Some of these results are doubtful; see the notes after them.", "electron_barrier_eV": -0.17, "hole_barrier_eV": 1.58, "hse06_band_gap_eV": 1.41, "interface_energy_J_per_m2": 0.76, "interface_energy_with_no_reservoir_J_per_m2": 1.31, "values_are": "means over the cells", "cells_without_a_result": 0, "barrier_standard_error_eV": 0.17, "barrier_standard_error_is": "from these cells' scatter", "chemical_potentials_against_the_elements_eV": {"Cd": -0.76, "Se": -0.76, "Ti": -2.2, "Pt": -0.28}, "cells": [{"contact_face": "(110)", "contact_strains_percent": [1.9, -2.7], "area_angstrom2": 114.5, "formula": "Cd47Pt90Se55Ti15", "electron_barrier_eV": -0.34, "hole_barrier_eV": 1.75, "interface_energy_J_per_m2": 0.75, "rough_electron_barrier_at_the_opposite_face_eV": 0.19, "depth_of_the_deepest_atom_whose_bonding_differs_from_the_bulks_angstrom": 3.4, "k_mesh": [4, 4, 1], "largest_force_eV_per_angstrom": 0.11, "relaxation_settled": true, "thickest_mixed_layer_angstrom": 0.0, "contact_atoms": 105, "contact_atoms_over_3.6_angstrom_from_the_semiconductors": 73, "structure_from_the_learned_potential": {"lattice_angstrom": [[-2.173, 11.292, 0.0], [-8.692, -7.528, 0.0], [0.322, 2.599, 39.52]], "species": ["Pt", "Pt", "Pt", "Pt", "Pt", "Pt", "Pt", "Pt", "Pt", "Pt", "Pt", "Pt", "Pt", "Pt", "Pt", "Ti", "Ti", "Ti", "Ti", "Ti", "Pt", "Pt", "Pt", "Pt", "Pt", "Pt", "Pt", "Pt", "Pt", "Pt", "Se", "Se", "Se", "Se", "Se", "Cd", "Cd", "Cd", "Cd", "Cd", "Se", "Se", "Se", "Se", "Se", "Se", "Se", "Cd", "Cd", "Cd", "Cd", "Cd", "Cd", "Cd", "Se", "Se", "Se", "Se", "Se", "Se", "Se", "Cd", "Cd", "Cd", "Cd", "Cd", "Cd", "Cd", "Se", "Se", "Se", "Se", "Se", "Se", "Se", "Cd", "Cd", "Cd", "Cd", "Cd", "Cd", "Cd", "Se", "Se", "Se", "Se", "Se", "Se", "Se", "Cd", "Cd", "Cd", "Cd", "Cd", "Cd", "Cd", "Se", "Se", "Se", "Se", "Se", "Se", "Se", "Cd", "Cd", "Cd", "Cd", "Cd", "Cd", "Cd", "Se", "Se", "Se", "Se", "Se", "Se", "Se", "Cd", "Cd", "Cd", "Cd", "Cd", "Cd", "Cd", "Se", "Se", "Se", "Se", "Se", "Se", "Se", "Se", "Ti", "Pt", "Pt", "Pt", "Pt", "Ti", "Pt", "Pt", "Pt", "Pt", "Pt", "Pt", "Ti", "Ti", "Ti", "Pt", "Pt", "Pt", "Pt", "Pt", "Pt", "Pt", "Pt", "Pt", "Pt", "Pt", "Pt", "Pt", "Pt", "Pt", "Pt", "Pt", "Pt", "Pt", "Pt", "Pt", "Pt", "Pt", "Pt", "Pt", "Pt", "Pt", "Pt", "Pt", "Pt", "Ti", "Ti", "Ti", "Ti", "Ti", "Pt", "Pt", "Pt", "Pt", "Pt", "Pt", "Pt", "Pt", "Pt", "Pt", "Pt", "Pt", "Pt", "Pt", "Pt", "Pt", "Pt", "Pt", "Pt", "Pt", "Pt", "Pt", "Pt", "Pt", "Pt"], "cartesian_positions_angstrom": [[-4.537, 4.116, -15.987], [-8.478, 3.402, -15.986], [-10.078, 1.161, -15.973], [-2.934, 6.355, -15.974], [-7.715, -0.406, -15.964], [-5.295, 7.921, -15.966], [-6.142, 1.898, -15.964], [-6.87, 5.62, -15.963], [-1.528, -1.106, -15.911], [-9.312, -2.672, -15.907], [-3.829, 0.354, -15.894], [-5.419, -1.89, -15.897], [-7.011, -4.13, -15.891], [-2.204, 2.642, -15.869], [-8.636, -6.418, -15.865], [-3.459, -1.538, -14.103], [-7.383, -2.247, -14.101], [-6.508, 3.754, -14.106], [-10.418, 2.973, -14.082], [-2.595, 4.535, -14.082], [-8.096, 1.564, -14.054], [-4.916, 5.955, -14.055], [-3.351, 8.238, -14.014], [-9.665, -0.724, -14.019], [-4.198, 2.305, -13.994], [-8.818, 5.214, -13.991], [-5.833, -0.027, -13.856], [-5.013, -3.755, -13.852], [-1.92, 0.68, -13.765], [-8.925, -4.457, -13.753], [-4.575, 4.152, -12.366], [-8.459, 3.363, -12.367], [-3.541, 10.005, -12.301], [-9.474, -2.487, -12.295], [-5.414, -1.892, -12.254], [-8.043, 0.156, -11.796], [-4.953, 7.348, -11.783], [-4.097, 0.804, -11.772], [-6.758, -4.588, -11.76], [-1.112, 1.88, -11.409], [-0.015, 0.141, -9.44], [-2.166, 3.625, -9.421], [-4.367, 7.532, -9.26], [-8.665, 0.07, -9.279], [-4.313, 0.088, -9.273], [-6.509, -3.813, -9.272], [-6.503, 3.771, -9.451], [-8.704, -4.991, -8.323], [-2.146, 6.157, -8.503], [-6.5, -1.24, -8.443], [-8.634, 2.686, -8.436], [-2.087, -1.165, -8.44], [-4.413, 2.631, -8.383], [-6.507, 6.138, -8.392], [-8.692, -5.018, -5.757], [-2.173, 6.273, -5.757], [-6.519, -1.255, -5.757], [-8.692, 2.509, -5.757], [-2.173, -1.255, -5.757], [-4.346, 2.509, -5.757], [-6.519, 6.273, -5.757], [-6.519, -3.764, -4.877], [-8.692, 0.0, -4.877], [-4.346, 0.0, -4.877], [-6.519, 3.764, -4.877], [0.0, 0.0, -4.877], [-2.173, 3.764, -4.877], [-4.346, 7.528, -4.877], [-6.519, -3.764, -2.212], [-8.692, 0.0, -2.212], [-4.346, 0.0, -2.212], [-6.519, 3.764, -2.212], [0.0, 0.0, -2.212], [-2.173, 3.764, -2.212], [-4.346, 7.528, -2.212], [-8.692, -5.018, -1.332], [-2.173, 6.273, -1.332], [-6.519, -1.255, -1.332], [-8.692, 2.509, -1.332], [-2.173, -1.255, -1.332], [-4.346, 2.509, -1.332], [-6.519, 6.273, -1.332], [-8.692, -5.018, 1.332], [-2.173, 6.273, 1.332], [-6.519, -1.255, 1.332], [-8.692, 2.509, 1.332], [-2.173, -1.255, 1.332], [-4.346, 2.509, 1.332], [-6.519, 6.273, 1.332], [-6.519, -3.764, 2.212], [-8.692, 0.0, 2.212], [-4.346, 0.0, 2.212], [-6.519, 3.764, 2.212], [0.0, 0.0, 2.212], [-2.173, 3.764, 2.212], [-4.346, 7.528, 2.212], [-6.519, -3.764, 4.877], [-8.692, 0.0, 4.877], [-4.346, 0.0, 4.877], [-6.519, 3.764, 4.877], [0.0, 0.0, 4.877], [-2.173, 3.764, 4.877], [-4.346, 7.528, 4.877], [-8.692, -5.018, 5.757], [-2.173, 6.273, 5.757], [-6.519, -1.255, 5.757], [-8.692, 2.509, 5.757], [-2.173, -1.255, 5.757], [-4.346, 2.509, 5.757], [-6.519, 6.273, 5.757], [-8.574, -5.008, 8.465], [-2.16, 6.224, 8.432], [-6.531, -1.26, 8.443], [-8.675, 2.504, 8.433], [-2.185, -1.233, 8.552], [-4.333, 2.562, 8.402], [-6.56, 6.332, 8.42], [-8.698, -0.003, 9.189], [-4.405, 0.072, 9.23], [-6.521, 3.812, 9.186], [-4.345, 7.486, 9.223], [-2.069, 3.715, 9.282], [-8.663, -7.51, 9.29], [-6.481, -3.684, 9.549], [-4.865, -3.083, 11.771], [-2.922, 3.181, 11.768], [-6.337, 4.339, 11.834], [-5.176, 0.617, 11.878], [-3.949, 6.955, 11.91], [-10.104, 3.709, 11.964], [-8.953, 0.001, 11.932], [-8.214, -3.783, 12.021], [-6.127, 6.378, 13.477], [-5.557, 2.554, 13.468], [-3.778, 4.935, 13.46], [-4.744, -1.162, 13.501], [-9.445, 1.794, 13.567], [-3.149, 1.151, 13.545], [-1.056, -0.298, 13.56], [-8.623, -1.812, 13.572], [-7.981, 4.161, 13.569], [-1.409, 3.31, 13.624], [-6.36, -3.558, 13.625], [-4.526, 8.63, 13.631], [-7.06, 0.352, 13.704], [-2.226, 7.129, 13.74], [-7.965, -5.724, 13.785], [-5.061, 0.744, 15.429], [-4.259, 6.672, 15.466], [-3.482, 2.977, 15.461], [-5.857, 4.473, 15.456], [-8.996, -0.017, 15.539], [-4.392, -3.092, 15.502], [-2.792, -0.767, 15.525], [-8.137, 5.954, 15.563], [-1.189, 1.466, 15.576], [-8.265, -3.788, 15.59], [-9.741, 3.706, 15.596], [-7.406, 2.176, 15.581], [-6.673, -1.47, 15.589], [-2.645, 8.942, 15.614], [-1.906, 5.287, 15.604], [-9.364, 1.8, 17.637], [-5.437, 2.573, 17.562], [-6.313, -3.444, 17.606], [-1.542, 3.324, 17.614], [-4.601, 8.578, 17.584], [-8.646, -1.877, 17.628], [-4.722, -1.139, 17.58], [-7.771, 4.115, 17.626], [-0.835, -0.399, 17.63], [-3.883, 4.863, 17.573], [-7.917, -5.686, 17.63], [-6.183, 6.347, 17.591], [-7.024, 0.346, 17.628], [-2.291, 7.1, 17.64], [-3.146, 1.097, 17.592], [-8.138, 5.984, 19.554], [-4.23, 6.723, 19.55], [-5.091, 0.714, 19.552], [-9.004, -0.052, 19.579], [-1.19, 1.472, 19.56], [-9.747, 3.779, 19.572], [-5.827, 4.524, 19.546], [-6.696, -1.49, 19.563], [-1.921, 5.269, 19.566], [-2.799, -0.73, 19.554], [-8.272, -3.85, 19.57], [-4.356, -3.105, 19.546], [-7.398, 2.157, 19.564], [-2.629, 8.932, 19.567], [-3.499, 2.914, 19.552], [-7.935, -5.67, 21.511], [-6.184, 6.358, 21.487], [-7.049, 0.325, 21.52], [-2.26, 7.094, 21.508], [-3.144, 1.1, 21.516], [-7.782, 4.123, 21.495], [-3.866, 4.861, 21.507], [-4.74, -1.138, 21.512], [-8.646, -1.911, 21.547], [-0.836, -0.385, 21.506], [-6.327, -3.437, 21.51], [-4.583, 8.592, 21.494], [-5.452, 2.562, 21.516], [-9.361, 1.81, 21.514], [-1.549, 3.332, 21.541]]}, "structure_relaxed_in_r2scan": {"lattice_angstrom": [[-2.173, 11.292, 0.0], [-8.692, -7.528, 0.0], [0.318, 2.596, 39.502]], "species": ["Pt", "Pt", "Pt", "Pt", "Pt", "Pt", "Pt", "Pt", "Pt", "Pt", "Pt", "Pt", "Pt", "Pt", "Pt", "Ti", "Ti", "Ti", "Ti", "Ti", "Pt", "Pt", "Pt", "Pt", "Pt", "Pt", "Pt", "Pt", "Pt", "Pt", "Se", "Se", "Se", "Se", "Se", "Cd", "Cd", "Cd", "Cd", "Cd", "Se", "Se", "Se", "Se", "Se", "Se", "Se", "Cd", "Cd", "Cd", "Cd", "Cd", "Cd", "Cd", "Se", "Se", "Se", "Se", "Se", "Se", "Se", "Cd", "Cd", "Cd", "Cd", "Cd", "Cd", "Cd", "Se", "Se", "Se", "Se", "Se", "Se", "Se", "Cd", "Cd", "Cd", "Cd", "Cd", "Cd", "Cd", "Se", "Se", "Se", "Se", "Se", "Se", "Se", "Cd", "Cd", "Cd", "Cd", "Cd", "Cd", "Cd", "Se", "Se", "Se", "Se", "Se", "Se", "Se", "Cd", "Cd", "Cd", "Cd", "Cd", "Cd", "Cd", "Se", "Se", "Se", "Se", "Se", "Se", "Se", "Cd", "Cd", "Cd", "Cd", "Cd", "Cd", "Cd", "Se", "Se", "Se", "Se", "Se", "Se", "Se", "Se", "Ti", "Pt", "Pt", "Pt", "Pt", "Ti", "Pt", "Pt", "Pt", "Pt", "Pt", "Pt", "Ti", "Ti", "Ti", "Pt", "Pt", "Pt", "Pt", "Pt", "Pt", "Pt", "Pt", "Pt", "Pt", "Pt", "Pt", "Pt", "Pt", "Pt", "Pt", "Pt", "Pt", "Pt", "Pt", "Pt", "Pt", "Pt", "Pt", "Pt", "Pt", "Pt", "Pt", "Pt", "Pt", "Ti", "Ti", "Ti", "Ti", "Ti", "Pt", "Pt", "Pt", "Pt", "Pt", "Pt", "Pt", "Pt", "Pt", "Pt", "Pt", "Pt", "Pt", "Pt", "Pt", "Pt", "Pt", "Pt", "Pt", "Pt", "Pt", "Pt", "Pt", "Pt", "Pt"], "cartesian_positions_angstrom": [[-4.53, 4.12, -15.976], [-8.477, 3.406, -15.979], [-10.077, 1.154, -15.967], [-2.932, 6.365, -15.972], [-7.713, -0.397, -15.95], [-5.297, 7.913, -15.957], [-6.141, 1.893, -15.952], [-6.872, 5.63, -15.953], [-1.536, -1.098, -15.909], [-9.304, -2.678, -15.902], [-3.834, 0.363, -15.887], [-5.421, -1.89, -15.889], [-7.005, -4.14, -15.886], [-2.201, 2.634, -15.862], [-8.641, -6.406, -15.86], [-3.462, -1.535, -14.144], [-7.376, -2.246, -14.143], [-6.506, 3.763, -14.127], [-10.421, 2.99, -14.118], [-2.592, 4.531, -14.113], [-8.103, 1.574, -14.049], [-4.909, 5.948, -14.048], [-3.33, 8.259, -14.008], [-9.677, -0.749, -14.004], [-4.21, 2.322, -13.985], [-8.811, 5.196, -13.981], [-5.827, -0.046, -13.831], [-5.019, -3.736, -13.838], [-1.926, 0.663, -13.759], [-8.93, -4.441, -13.752], [-4.56, 4.16, -12.352], [-8.442, 3.361, -12.354], [-3.534, 10.007, -12.287], [-9.464, -2.49, -12.275], [-5.398, -1.89, -12.22], [-8.037, 0.147, -11.824], [-4.948, 7.37, -11.815], [-4.079, 0.808, -11.79], [-6.777, -4.579, -11.786], [-1.105, 1.872, -11.441], [-0.008, 0.134, -9.414], [-2.165, 3.63, -9.404], [-4.374, 7.526, -9.279], [-8.66, 0.064, -9.296], [-4.307, 0.084, -9.28], [-6.518, -3.819, -9.281], [-6.505, 3.765, -9.421], [-8.711, -4.993, -8.326], [-2.146, 6.161, -8.524], [-6.494, -1.246, -8.459], [-8.645, 2.672, -8.445], [-2.086, -1.177, -8.453], [-4.406, 2.621, -8.39], [-6.515, 6.145, -8.401], [-8.692, -5.018, -5.757], [-2.173, 6.273, -5.757], [-6.519, -1.255, -5.757], [-8.692, 2.509, -5.757], [-2.173, -1.255, -5.757], [-4.346, 2.509, -5.757], [-6.519, 6.273, -5.757], [-6.519, -3.764, -4.877], [-8.692, 0.0, -4.877], [-4.346, 0.0, -4.877], [-6.519, 3.764, -4.877], [0.0, 0.0, -4.877], [-2.173, 3.764, -4.877], [-4.346, 7.528, -4.877], [-6.519, -3.764, -2.212], [-8.692, 0.0, -2.212], [-4.346, 0.0, -2.212], [-6.519, 3.764, -2.212], [0.0, 0.0, -2.212], [-2.173, 3.764, -2.212], [-4.346, 7.528, -2.212], [-8.692, -5.018, -1.332], [-2.173, 6.273, -1.332], [-6.519, -1.255, -1.332], [-8.692, 2.509, -1.332], [-2.173, -1.255, -1.332], [-4.346, 2.509, -1.332], [-6.519, 6.273, -1.332], [-8.692, -5.018, 1.332], [-2.173, 6.273, 1.332], [-6.519, -1.255, 1.332], [-8.692, 2.509, 1.332], [-2.173, -1.255, 1.332], [-4.346, 2.509, 1.332], [-6.519, 6.273, 1.332], [-6.519, -3.764, 2.212], [-8.692, 0.0, 2.212], [-4.346, 0.0, 2.212], [-6.519, 3.764, 2.212], [0.0, 0.0, 2.212], [-2.173, 3.764, 2.212], [-4.346, 7.528, 2.212], [-6.519, -3.764, 4.877], [-8.692, 0.0, 4.877], [-4.346, 0.0, 4.877], [-6.519, 3.764, 4.877], [0.0, 0.0, 4.877], [-2.173, 3.764, 4.877], [-4.346, 7.528, 4.877], [-8.692, -5.018, 5.757], [-2.173, 6.273, 5.757], [-6.519, -1.255, 5.757], [-8.692, 2.509, 5.757], [-2.173, -1.255, 5.757], [-4.346, 2.509, 5.757], [-6.519, 6.273, 5.757], [-8.585, -5.016, 8.442], [-2.173, 6.237, 8.411], [-6.537, -1.265, 8.421], [-8.685, 2.502, 8.412], [-2.205, -1.24, 8.511], [-4.326, 2.555, 8.385], [-6.574, 6.319, 8.406], [-8.703, -0.007, 9.215], [-4.412, 0.063, 9.256], [-6.52, 3.789, 9.2], [-4.372, 7.49, 9.237], [-2.067, 3.737, 9.295], [-8.688, -7.525, 9.288], [-6.482, -3.684, 9.572], [-4.826, -3.079, 11.798], [-2.953, 3.199, 11.777], [-6.344, 4.355, 11.836], [-5.144, 0.606, 11.878], [-3.877, 6.972, 11.893], [-10.188, 3.712, 11.936], [-8.899, 0.022, 11.928], [-8.201, -3.81, 12.026], [-6.142, 6.368, 13.531], [-5.564, 2.556, 13.454], [-3.771, 4.953, 13.443], [-4.747, -1.162, 13.524], [-9.454, 1.824, 13.561], [-3.158, 1.161, 13.583], [-1.122, -0.299, 13.526], [-8.63, -1.818, 13.589], [-7.962, 4.168, 13.599], [-1.417, 3.289, 13.629], [-6.357, -3.558, 13.636], [-4.521, 8.614, 13.607], [-7.063, 0.363, 13.746], [-2.218, 7.142, 13.779], [-7.96, -5.748, 13.784], [-5.055, 0.753, 15.428], [-4.273, 6.673, 15.464], [-3.476, 2.989, 15.466], [-5.847, 4.464, 15.468], [-8.996, -0.008, 15.546], [-4.404, -3.081, 15.503], [-2.784, -0.782, 15.546], [-8.135, 5.951, 15.582], [-1.178, 1.452, 15.577], [-8.272, -3.787, 15.581], [-9.743, 3.691, 15.59], [-7.401, 2.185, 15.595], [-6.677, -1.465, 15.601], [-2.644, 8.951, 15.612], [-1.906, 5.292, 15.606], [-9.361, 1.802, 17.645], [-5.433, 2.577, 17.573], [-6.313, -3.448, 17.609], [-1.542, 3.322, 17.618], [-4.597, 8.568, 17.582], [-8.646, -1.872, 17.629], [-4.722, -1.137, 17.584], [-7.77, 4.123, 17.648], [-0.838, -0.395, 17.632], [-3.882, 4.861, 17.578], [-7.916, -5.684, 17.617], [-6.178, 6.345, 17.591], [-7.019, 0.352, 17.641], [-2.292, 7.097, 17.651], [-3.146, 1.102, 17.587], [-8.138, 5.989, 19.558], [-4.234, 6.727, 19.551], [-5.089, 0.714, 19.551], [-9.005, -0.051, 19.583], [-1.19, 1.474, 19.56], [-9.755, 3.788, 19.568], [-5.825, 4.529, 19.555], [-6.693, -1.487, 19.555], [-1.922, 5.263, 19.561], [-2.799, -0.727, 19.546], [-8.268, -3.854, 19.562], [-4.354, -3.111, 19.544], [-7.398, 2.158, 19.565], [-2.628, 8.93, 19.562], [-3.498, 2.909, 19.551], [-7.939, -5.669, 21.506], [-6.186, 6.357, 21.491], [-7.048, 0.325, 21.511], [-2.256, 7.092, 21.497], [-3.149, 1.098, 21.512], [-7.787, 4.122, 21.486], [-3.867, 4.862, 21.495], [-4.743, -1.138, 21.489], [-8.645, -1.913, 21.524], [-0.843, -0.386, 21.487], [-6.327, -3.434, 21.492], [-4.582, 8.588, 21.48], [-5.451, 2.561, 21.5], [-9.358, 1.807, 21.499], [-1.552, 3.335, 21.516]]}}, {"contact_face": "(100)", "contact_strains_percent": [4.1, -3.7], "area_angstrom2": 65.4, "formula": "Cd29Pt46Se29Ti6", "electron_barrier_eV": 0.17, "hole_barrier_eV": 1.25, "interface_energy_J_per_m2": 0.8, "rough_electron_barrier_at_the_opposite_face_eV": -0.14, "depth_of_the_deepest_atom_whose_bonding_differs_from_the_bulks_angstrom": 3.4, "k_mesh": [4, 4, 1], "largest_force_eV_per_angstrom": 0.058, "relaxation_settled": true, "thickest_mixed_layer_angstrom": 0.0, "contact_atoms": 52, "contact_atoms_over_3.6_angstrom_from_the_semiconductors": 30, "structure_from_the_learned_potential": {"lattice_angstrom": [[0.0, 7.528, 0.0], [-8.692, 0.0, 0.0], [0.531, 0.897, 37.323]], "species": ["Pt", "Pt", "Pt", "Pt", "Pt", "Pt", "Ti", "Ti", "Pt", "Pt", "Pt", "Pt", "Pt", "Pt", "Pt", "Pt", "Pt", "Pt", "Se", "Cd", "Cd", "Cd", "Cd", "Cd", "Se", "Se", "Se", "Se", "Cd", "Cd", "Cd", "Cd", "Se", "Se", "Se", "Se", "Cd", "Cd", "Cd", "Cd", "Se", "Se", "Se", "Se", "Cd", "Cd", "Cd", "Cd", "Se", "Se", "Se", "Se", "Cd", "Cd", "Cd", "Cd", "Se", "Se", "Se", "Se", "Cd", "Cd", "Cd", "Cd", "Se", "Se", "Se", "Se", "Cd", "Cd", "Cd", "Cd", "Se", "Se", "Se", "Se", "Pt", "Pt", "Pt", "Pt", "Pt", "Pt", "Ti", "Ti", "Pt", "Pt", "Pt", "Pt", "Pt", "Pt", "Pt", "Pt", "Pt", "Pt", "Pt", "Pt", "Pt", "Pt", "Ti", "Ti", "Pt", "Pt", "Pt", "Pt", "Pt", "Pt", "Pt", "Pt", "Pt", "Pt"], "cartesian_positions_angstrom": [[-4.343, 1.905, -16.314], [-4.342, 5.703, -16.315], [-1.391, 1.926, -16.269], [-1.391, 5.682, -16.269], [-7.309, 5.682, -16.278], [-7.309, 1.925, -16.278], [-8.694, 3.802, -14.982], [-0.004, 0.039, -14.962], [-2.851, 3.804, -14.944], [-5.847, 3.803, -14.954], [-5.866, 0.039, -14.913], [-2.832, 0.041, -14.901], [-7.273, 1.905, -13.475], [-7.272, 5.703, -13.477], [-1.422, 1.906, -13.47], [-1.423, 5.704, -13.472], [-4.351, 1.965, -13.459], [-4.351, 5.643, -13.457], [0.0, 3.804, -12.335], [-2.911, 0.045, -11.965], [-5.79, 0.045, -11.969], [-2.919, 3.808, -11.895], [-5.781, 3.805, -11.896], [-0.004, 0.04, -11.868], [-4.35, 0.016, -9.464], [-2.222, 3.748, -9.312], [-6.475, 3.748, -9.312], [-0.004, -0.017, -9.229], [-6.488, 6.233, -8.401], [-8.694, 2.528, -8.435], [-2.212, 6.233, -8.4], [-4.348, 2.474, -8.378], [-6.519, 6.273, -5.757], [-8.692, 2.509, -5.757], [-2.173, 6.273, -5.757], [-4.346, 2.509, -5.757], [-4.346, 0.0, -4.877], [-6.519, 3.764, -4.877], [0.0, 0.0, -4.877], [-2.173, 3.764, -4.877], [-4.346, 0.0, -2.212], [-6.519, 3.764, -2.212], [0.0, 0.0, -2.212], [-2.173, 3.764, -2.212], [-6.519, 6.273, -1.332], [-8.692, 2.509, -1.332], [-2.173, 6.273, -1.332], [-4.346, 2.509, -1.332], [-6.519, 6.273, 1.332], [-8.692, 2.509, 1.332], [-2.173, 6.273, 1.332], [-4.346, 2.509, 1.332], [-4.346, 0.0, 2.212], [-6.519, 3.764, 2.212], [0.0, 0.0, 2.212], [-2.173, 3.764, 2.212], [-4.346, 0.0, 4.877], [-6.519, 3.764, 4.877], [0.0, 0.0, 4.877], [-2.173, 3.764, 4.877], [-6.519, 6.273, 5.757], [-8.692, 2.509, 5.757], [-2.173, 6.273, 5.757], [-4.346, 2.509, 5.757], [-6.458, 6.178, 8.415], [-8.702, 2.552, 8.388], [-2.281, 6.356, 8.415], [-4.4, 2.331, 8.498], [0.018, 7.49, 8.95], [-2.252, 3.788, 8.981], [-6.453, 3.652, 9.456], [-4.516, 7.368, 9.792], [-7.944, 4.75, 11.505], [-7.828, 0.896, 11.488], [-2.611, 1.018, 11.686], [-2.739, 4.694, 11.672], [-3.965, 6.641, 12.443], [-6.667, 2.846, 12.513], [-3.937, 2.83, 12.62], [-6.7, 6.574, 12.609], [-5.329, 0.938, 13.952], [-5.323, 4.713, 13.956], [-8.117, 0.937, 14.004], [-8.108, 4.698, 14.028], [-2.228, 4.717, 14.062], [-2.241, 0.922, 14.078], [-0.805, 2.816, 15.259], [-0.795, 6.585, 15.272], [-6.78, 2.817, 15.337], [-6.778, 6.588, 15.37], [-3.846, 6.584, 15.377], [-3.837, 2.822, 15.418], [-8.189, 0.944, 16.78], [-8.19, 4.696, 16.775], [-5.2, 0.936, 16.841], [-5.199, 4.706, 16.842], [-2.402, 0.929, 16.81], [-2.398, 4.711, 16.801], [-3.811, 6.584, 18.176], [-3.809, 2.818, 18.172], [-0.949, 6.586, 18.21], [-0.953, 2.817, 18.205], [-6.69, 6.588, 18.196], [-6.688, 2.819, 18.194], [-5.194, 0.938, 19.552], [-5.194, 4.701, 19.548], [-2.434, 0.939, 19.548], [-2.437, 4.701, 19.539], [-8.167, 0.939, 19.636], [-8.166, 4.701, 19.613]]}, "structure_relaxed_in_r2scan": {"lattice_angstrom": [[0.0, 7.528, 0.0], [-8.692, 0.0, 0.0], [0.534, 0.906, 37.296]], "species": ["Pt", "Pt", "Pt", "Pt", "Pt", "Pt", "Ti", "Ti", "Pt", "Pt", "Pt", "Pt", "Pt", "Pt", "Pt", "Pt", "Pt", "Pt", "Se", "Cd", "Cd", "Cd", "Cd", "Cd", "Se", "Se", "Se", "Se", "Cd", "Cd", "Cd", "Cd", "Se", "Se", "Se", "Se", "Cd", "Cd", "Cd", "Cd", "Se", "Se", "Se", "Se", "Cd", "Cd", "Cd", "Cd", "Se", "Se", "Se", "Se", "Cd", "Cd", "Cd", "Cd", "Se", "Se", "Se", "Se", "Cd", "Cd", "Cd", "Cd", "Se", "Se", "Se", "Se", "Cd", "Cd", "Cd", "Cd", "Se", "Se", "Se", "Se", "Pt", "Pt", "Pt", "Pt", "Pt", "Pt", "Ti", "Ti", "Pt", "Pt", "Pt", "Pt", "Pt", "Pt", "Pt", "Pt", "Pt", "Pt", "Pt", "Pt", "Pt", "Pt", "Ti", "Ti", "Pt", "Pt", "Pt", "Pt", "Pt", "Pt", "Pt", "Pt", "Pt", "Pt"], "cartesian_positions_angstrom": [[-4.335, 1.895, -16.305], [-4.336, 5.706, -16.304], [-1.402, 1.911, -16.265], [-1.404, 5.69, -16.262], [-7.305, 5.686, -16.275], [-7.304, 1.913, -16.276], [-8.697, 3.8, -15.044], [-0.001, 0.036, -14.983], [-2.86, 3.799, -14.927], [-5.83, 3.799, -14.942], [-5.873, 0.036, -14.89], [-2.818, 0.036, -14.862], [-7.275, 1.931, -13.506], [-7.272, 5.67, -13.505], [-1.408, 1.934, -13.495], [-1.41, 5.664, -13.494], [-4.346, 1.963, -13.475], [-4.346, 5.636, -13.47], [-0.004, 3.806, -12.315], [-2.898, 0.04, -11.99], [-5.788, 0.04, -12.003], [-2.912, 3.799, -11.901], [-5.786, 3.8, -11.907], [0.002, 0.033, -11.924], [-4.353, 0.007, -9.434], [-2.223, 3.75, -9.295], [-6.474, 3.749, -9.302], [-0.003, -0.018, -9.252], [-6.491, 6.242, -8.411], [-8.694, 2.523, -8.452], [-2.21, 6.244, -8.412], [-4.35, 2.465, -8.387], [-6.519, 6.273, -5.757], [-8.692, 2.509, -5.757], [-2.173, 6.273, -5.757], [-4.346, 2.509, -5.757], [-4.346, 0.0, -4.877], [-6.519, 3.764, -4.877], [0.0, 0.0, -4.877], [-2.173, 3.764, -4.877], [-4.346, 0.0, -2.212], [-6.519, 3.764, -2.212], [0.0, 0.0, -2.212], [-2.173, 3.764, -2.212], [-6.519, 6.273, -1.332], [-8.692, 2.509, -1.332], [-2.173, 6.273, -1.332], [-4.346, 2.509, -1.332], [-6.519, 6.273, 1.332], [-8.692, 2.509, 1.332], [-2.173, 6.273, 1.332], [-4.346, 2.509, 1.332], [-4.346, 0.0, 2.212], [-6.519, 3.764, 2.212], [0.0, 0.0, 2.212], [-2.173, 3.764, 2.212], [-4.346, 0.0, 4.877], [-6.519, 3.764, 4.877], [0.0, 0.0, 4.877], [-2.173, 3.764, 4.877], [-6.519, 6.273, 5.757], [-8.692, 2.509, 5.757], [-2.173, 6.273, 5.757], [-4.346, 2.509, 5.757], [-6.452, 6.152, 8.416], [-8.69, 2.551, 8.381], [-2.263, 6.341, 8.398], [-4.399, 2.325, 8.481], [0.029, 7.481, 8.969], [-2.248, 3.765, 8.995], [-6.439, 3.62, 9.534], [-4.501, 7.344, 9.786], [-7.977, 4.755, 11.531], [-7.866, 0.903, 11.511], [-2.614, 1.0, 11.682], [-2.717, 4.695, 11.669], [-3.983, 6.628, 12.437], [-6.68, 2.841, 12.527], [-3.916, 2.831, 12.623], [-6.723, 6.583, 12.627], [-5.31, 0.941, 13.933], [-5.304, 4.719, 13.938], [-8.144, 0.938, 14.043], [-8.126, 4.708, 14.065], [-2.266, 4.718, 14.078], [-2.268, 0.934, 14.087], [-0.807, 2.824, 15.231], [-0.805, 6.588, 15.244], [-6.765, 2.825, 15.31], [-6.761, 6.59, 15.356], [-3.853, 6.592, 15.396], [-3.849, 2.822, 15.438], [-8.192, 0.952, 16.756], [-8.192, 4.7, 16.76], [-5.2, 0.939, 16.842], [-5.201, 4.711, 16.846], [-2.389, 0.935, 16.796], [-2.393, 4.714, 16.792], [-3.81, 6.589, 18.179], [-3.807, 2.824, 18.173], [-0.945, 6.59, 18.182], [-0.949, 2.825, 18.178], [-6.688, 6.592, 18.164], [-6.687, 2.82, 18.157], [-5.195, 0.944, 19.537], [-5.196, 4.706, 19.54], [-2.426, 0.942, 19.52], [-2.436, 4.706, 19.518], [-8.164, 0.942, 19.597], [-8.162, 4.706, 19.582]]}}, {"contact_face": "(110)", "contact_strains_percent": [6.3, -0.1], "area_angstrom2": 98.1, "formula": "Cd41Pt84Se46Ti12", "electron_barrier_eV": -0.33, "hole_barrier_eV": 1.74, "interface_energy_J_per_m2": 0.74, "rough_electron_barrier_at_the_opposite_face_eV": 0.14, "depth_of_the_deepest_atom_whose_bonding_differs_from_the_bulks_angstrom": 3.5, "k_mesh": [4, 2, 1], "largest_force_eV_per_angstrom": 0.072, "relaxation_settled": true, "thickest_mixed_layer_angstrom": 0.0, "contact_atoms": 96, "contact_atoms_over_3.6_angstrom_from_the_semiconductors": 63, "structure_from_the_learned_potential": {"lattice_angstrom": [[-8.692, 0.0, 0.0], [2.173, -11.292, 0.0], [1.536, 1.935, 40.777]], "species": ["Pt", "Pt", "Ti", "Pt", "Ti", "Pt", "Pt", "Pt", "Ti", "Pt", "Pt", "Ti", "Pt", "Pt", "Pt", "Pt", "Pt", "Pt", "Pt", "Pt", "Pt", "Pt", "Pt", "Pt", "Se", "Se", "Se", "Cd", "Cd", "Cd", "Cd", "Cd", "Se", "Se", "Se", "Se", "Se", "Se", "Cd", "Cd", "Cd", "Cd", "Cd", "Cd", "Se", "Se", "Se", "Se", "Se", "Se", "Cd", "Cd", "Cd", "Cd", "Cd", "Cd", "Se", "Se", "Se", "Se", "Se", "Se", "Cd", "Cd", "Cd", "Cd", "Cd", "Cd", "Se", "Se", "Se", "Se", "Se", "Se", "Cd", "Cd", "Cd", "Cd", "Cd", "Cd", "Se", "Se", "Se", "Se", "Se", "Se", "Cd", "Cd", "Cd", "Cd", "Cd", "Cd", "Se", "Se", "Se", "Se", "Se", "Se", "Cd", "Cd", "Cd", "Cd", "Cd", "Cd", "Se", "Se", "Se", "Se", "Se", "Se", "Se", "Ti", "Pt", "Pt", "Pt", "Ti", "Pt", "Ti", "Pt", "Pt", "Pt", "Pt", "Ti", "Pt", "Pt", "Pt", "Pt", "Pt", "Pt", "Pt", "Pt", "Pt", "Pt", "Pt", "Pt", "Pt", "Pt", "Pt", "Pt", "Pt", "Pt", "Pt", "Pt", "Pt", "Pt", "Pt", "Pt", "Ti", "Ti", "Ti", "Ti", "Pt", "Pt", "Pt", "Pt", "Pt", "Pt", "Pt", "Pt", "Pt", "Pt", "Pt", "Pt", "Pt", "Pt", "Pt", "Pt", "Pt", "Pt", "Pt", "Pt", "Pt", "Pt", "Pt", "Pt", "Pt", "Pt", "Pt", "Pt", "Pt", "Pt", "Pt", "Pt"], "cartesian_positions_angstrom": [[-2.224, -5.866, -15.771], [0.832, -5.8, -15.768], [-5.044, -5.833, -15.76], [-4.595, -0.145, -15.736], [-7.756, -3.011, -15.729], [-7.663, -0.242, -15.708], [-5.216, -8.578, -15.715], [-4.891, -3.063, -15.708], [-2.328, -8.676, -15.713], [-1.866, -2.987, -15.699], [0.535, -8.732, -15.676], [-1.793, -0.208, -15.677], [-6.329, -4.374, -13.896], [-3.768, -7.283, -13.884], [-0.854, -7.269, -13.858], [-3.824, -10.041, -13.848], [-0.954, -10.076, -13.806], [-0.502, -1.656, -13.799], [-3.353, -1.64, -13.79], [-0.556, -4.464, -13.805], [-6.159, -1.523, -13.784], [-3.479, -4.423, -13.754], [-6.68, -7.28, -13.746], [-6.718, -10.054, -13.675], [-2.43, -6.143, -12.243], [-7.597, -5.526, -12.221], [-7.8, -0.5, -12.227], [-4.473, -0.019, -11.821], [-1.906, -2.947, -11.799], [-5.024, -8.49, -11.785], [0.352, -8.737, -11.773], [-5.123, -3.17, -11.76], [-6.377, -3.633, -9.392], [-4.456, -7.585, -9.348], [-0.047, -7.583, -9.379], [-2.098, -3.722, -9.288], [-4.458, 0.003, -9.224], [2.018, -11.232, -9.357], [-6.611, -8.818, -8.355], [0.133, -5.008, -8.5], [-2.242, -8.747, -8.42], [-4.323, -5.025, -8.437], [-6.733, -1.165, -8.397], [-2.215, -1.203, -8.379], [-6.519, -8.782, -5.757], [0.0, -5.018, -5.757], [-2.173, -8.782, -5.757], [-4.346, -5.018, -5.757], [-6.519, -1.255, -5.757], [-2.173, -1.255, -5.757], [-4.346, -7.528, -4.877], [-6.519, -3.764, -4.877], [0.0, -7.528, -4.877], [-2.173, -3.764, -4.877], [-4.346, 0.0, -4.877], [0.0, 0.0, -4.877], [-4.346, -7.528, -2.212], [-6.519, -3.764, -2.212], [0.0, -7.528, -2.212], [-2.173, -3.764, -2.212], [-4.346, 0.0, -2.212], [0.0, 0.0, -2.212], [-6.519, -8.782, -1.332], [0.0, -5.018, -1.332], [-2.173, -8.782, -1.332], [-4.346, -5.018, -1.332], [-6.519, -1.255, -1.332], [-2.173, -1.255, -1.332], [-6.519, -8.782, 1.332], [0.0, -5.018, 1.332], [-2.173, -8.782, 1.332], [-4.346, -5.018, 1.332], [-6.519, -1.255, 1.332], [-2.173, -1.255, 1.332], [-4.346, -7.528, 2.212], [-6.519, -3.764, 2.212], [0.0, -7.528, 2.212], [-2.173, -3.764, 2.212], [-4.346, 0.0, 2.212], [0.0, 0.0, 2.212], [-4.346, -7.528, 4.877], [-6.519, -3.764, 4.877], [0.0, -7.528, 4.877], [-2.173, -3.764, 4.877], [-4.346, 0.0, 4.877], [0.0, 0.0, 4.877], [-6.519, -8.782, 5.757], [0.0, -5.018, 5.757], [-2.173, -8.782, 5.757], [-4.346, -5.018, 5.757], [-6.519, -1.255, 5.757], [-2.173, -1.255, 5.757], [-6.565, -8.851, 8.409], [0.059, -4.985, 8.52], [-2.192, -8.76, 8.473], [-4.325, -5.092, 8.454], [-6.533, -1.275, 8.384], [-2.286, -1.305, 8.452], [-0.083, -0.106, 9.184], [-0.001, -7.52, 9.254], [-4.42, -7.59, 9.288], [-2.183, -3.818, 9.356], [-4.432, 0.019, 9.295], [-6.445, -3.76, 9.348], [-5.426, -3.019, 11.693], [-5.81, -11.264, 11.72], [-2.013, -5.516, 11.837], [0.473, -8.092, 11.923], [-4.9, -7.873, 11.998], [-2.333, -10.836, 12.016], [-1.91, -2.323, 12.014], [-6.172, -1.069, 13.428], [-0.721, -4.023, 13.443], [-6.653, -6.75, 13.473], [-3.534, -6.529, 13.492], [-3.577, -3.814, 13.511], [-0.805, -9.477, 13.511], [-6.604, -9.543, 13.51], [-0.381, -1.111, 13.541], [-3.802, -9.503, 13.577], [-6.556, -3.967, 13.584], [-3.355, -1.071, 13.602], [-0.79, -6.75, 13.723], [-5.383, -10.996, 15.324], [-4.918, -2.507, 15.343], [0.693, -5.339, 15.385], [0.622, -8.178, 15.405], [-2.212, -5.277, 15.422], [-5.218, -8.162, 15.418], [-5.044, -5.312, 15.426], [-2.54, -10.972, 15.43], [-2.014, -2.49, 15.435], [0.49, -10.919, 15.475], [-2.253, -8.088, 15.484], [-7.754, -2.487, 15.467], [-3.881, -9.561, 17.393], [-3.35, -1.082, 17.391], [-6.601, -6.742, 17.386], [-0.638, -3.913, 17.394], [-6.404, -3.912, 17.412], [-3.687, -6.715, 17.413], [-0.405, -1.09, 17.415], [-0.94, -9.554, 17.414], [-0.78, -6.724, 17.438], [-6.728, -9.568, 17.454], [-3.538, -3.887, 17.448], [-6.226, -1.087, 17.441], [0.573, -8.142, 19.291], [-5.399, -10.967, 19.305], [-2.149, -5.318, 19.291], [-4.869, -2.488, 19.299], [0.698, -5.363, 19.294], [-5.272, -8.175, 19.298], [-2.02, -2.534, 19.299], [-2.561, -11.001, 19.287], [-2.279, -8.101, 19.294], [0.441, -10.926, 19.299], [-5.004, -5.279, 19.301], [-7.711, -2.453, 19.304], [-0.786, -6.735, 21.149], [-6.763, -9.55, 21.144], [-3.507, -3.905, 21.14], [-6.219, -1.075, 21.155], [-0.945, -9.541, 21.194], [-0.403, -1.072, 21.198], [-3.666, -6.729, 21.195], [-6.384, -3.898, 21.192], [-6.608, -6.739, 21.202], [-3.888, -9.558, 21.192], [-0.626, -3.917, 21.19], [-3.344, -1.076, 21.197], [-2.529, -10.958, 23.169], [-1.994, -2.5, 23.136], [-5.253, -8.149, 23.165], [0.737, -5.336, 23.161], [-5.017, -5.306, 23.136], [-2.313, -8.132, 23.166], [-7.73, -2.476, 23.148], [0.43, -10.954, 23.164], [0.586, -8.138, 23.215], [-5.41, -10.952, 23.212], [-2.147, -5.33, 23.193], [-4.852, -2.471, 23.196]]}, "structure_relaxed_in_r2scan": {"lattice_angstrom": [[-8.692, 0.0, 0.0], [2.173, -11.292, 0.0], [1.554, 1.948, 40.67]], "species": ["Pt", "Pt", "Ti", "Pt", "Ti", "Pt", "Pt", "Pt", "Ti", "Pt", "Pt", "Ti", "Pt", "Pt", "Pt", "Pt", "Pt", "Pt", "Pt", "Pt", "Pt", "Pt", "Pt", "Pt", "Se", "Se", "Se", "Cd", "Cd", "Cd", "Cd", "Cd", "Se", "Se", "Se", "Se", "Se", "Se", "Cd", "Cd", "Cd", "Cd", "Cd", "Cd", "Se", "Se", "Se", "Se", "Se", "Se", "Cd", "Cd", "Cd", "Cd", "Cd", "Cd", "Se", "Se", "Se", "Se", "Se", "Se", "Cd", "Cd", "Cd", "Cd", "Cd", "Cd", "Se", "Se", "Se", "Se", "Se", "Se", "Cd", "Cd", "Cd", "Cd", "Cd", "Cd", "Se", "Se", "Se", "Se", "Se", "Se", "Cd", "Cd", "Cd", "Cd", "Cd", "Cd", "Se", "Se", "Se", "Se", "Se", "Se", "Cd", "Cd", "Cd", "Cd", "Cd", "Cd", "Se", "Se", "Se", "Se", "Se", "Se", "Se", "Ti", "Pt", "Pt", "Pt", "Ti", "Pt", "Ti", "Pt", "Pt", "Pt", "Pt", "Ti", "Pt", "Pt", "Pt", "Pt", "Pt", "Pt", "Pt", "Pt", "Pt", "Pt", "Pt", "Pt", "Pt", "Pt", "Pt", "Pt", "Pt", "Pt", "Pt", "Pt", "Pt", "Pt", "Pt", "Pt", "Ti", "Ti", "Ti", "Ti", "Pt", "Pt", "Pt", "Pt", "Pt", "Pt", "Pt", "Pt", "Pt", "Pt", "Pt", "Pt", "Pt", "Pt", "Pt", "Pt", "Pt", "Pt", "Pt", "Pt", "Pt", "Pt", "Pt", "Pt", "Pt", "Pt", "Pt", "Pt", "Pt", "Pt", "Pt", "Pt"], "cartesian_positions_angstrom": [[-2.216, -5.857, -15.774], [0.795, -5.808, -15.764], [-5.05, -5.832, -15.782], [-4.607, -0.148, -15.708], [-7.781, -3.008, -15.75], [-7.654, -0.22, -15.718], [-5.224, -8.59, -15.707], [-4.892, -3.06, -15.706], [-2.331, -8.698, -15.703], [-1.87, -2.99, -15.685], [0.52, -8.736, -15.688], [-1.816, -0.207, -15.675], [-6.343, -4.374, -13.906], [-3.766, -7.272, -13.906], [-0.831, -7.251, -13.872], [-3.852, -10.063, -13.817], [-0.968, -10.064, -13.832], [-0.478, -1.647, -13.812], [-3.354, -1.641, -13.776], [-0.568, -4.467, -13.758], [-6.188, -1.56, -13.827], [-3.527, -4.44, -13.786], [-6.643, -7.259, -13.77], [-6.76, -10.068, -13.721], [-2.394, -6.094, -12.315], [-7.605, -5.558, -12.257], [-7.743, -0.43, -12.29], [-4.432, -0.01, -11.832], [-1.916, -2.9, -11.817], [-5.02, -8.445, -11.81], [0.354, -8.762, -11.809], [-5.104, -3.145, -11.795], [-6.38, -3.654, -9.401], [-4.456, -7.572, -9.344], [-0.043, -7.595, -9.389], [-2.085, -3.725, -9.3], [-4.458, -0.001, -9.227], [2.03, -11.241, -9.307], [-6.608, -8.819, -8.357], [0.137, -5.022, -8.513], [-2.242, -8.75, -8.43], [-4.317, -5.008, -8.446], [-6.723, -1.192, -8.404], [-2.22, -1.207, -8.386], [-6.519, -8.782, -5.757], [0.0, -5.018, -5.757], [-2.173, -8.782, -5.757], [-4.346, -5.018, -5.757], [-6.519, -1.255, -5.757], [-2.173, -1.255, -5.757], [-4.346, -7.528, -4.877], [-6.519, -3.764, -4.877], [0.0, -7.528, -4.877], [-2.173, -3.764, -4.877], [-4.346, 0.0, -4.877], [0.0, 0.0, -4.877], [-4.346, -7.528, -2.212], [-6.519, -3.764, -2.212], [0.0, -7.528, -2.212], [-2.173, -3.764, -2.212], [-4.346, 0.0, -2.212], [0.0, 0.0, -2.212], [-6.519, -8.782, -1.332], [0.0, -5.018, -1.332], [-2.173, -8.782, -1.332], [-4.346, -5.018, -1.332], [-6.519, -1.255, -1.332], [-2.173, -1.255, -1.332], [-6.519, -8.782, 1.332], [0.0, -5.018, 1.332], [-2.173, -8.782, 1.332], [-4.346, -5.018, 1.332], [-6.519, -1.255, 1.332], [-2.173, -1.255, 1.332], [-4.346, -7.528, 2.212], [-6.519, -3.764, 2.212], [0.0, -7.528, 2.212], [-2.173, -3.764, 2.212], [-4.346, 0.0, 2.212], [0.0, 0.0, 2.212], [-4.346, -7.528, 4.877], [-6.519, -3.764, 4.877], [0.0, -7.528, 4.877], [-2.173, -3.764, 4.877], [-4.346, 0.0, 4.877], [0.0, 0.0, 4.877], [-6.519, -8.782, 5.757], [0.0, -5.018, 5.757], [-2.173, -8.782, 5.757], [-4.346, -5.018, 5.757], [-6.519, -1.255, 5.757], [-2.173, -1.255, 5.757], [-6.542, -8.862, 8.395], [0.044, -5.0, 8.498], [-2.179, -8.763, 8.452], [-4.349, -5.076, 8.433], [-6.53, -1.274, 8.385], [-2.27, -1.336, 8.437], [-0.085, -0.115, 9.236], [0.023, -7.538, 9.272], [-4.395, -7.576, 9.294], [-2.2, -3.858, 9.398], [-4.404, 0.007, 9.292], [-6.481, -3.765, 9.392], [-5.431, -3.023, 11.719], [-5.782, -11.204, 11.767], [-2.017, -5.468, 11.892], [0.465, -8.062, 11.94], [-4.888, -7.823, 11.987], [-2.276, -10.826, 12.034], [-1.849, -2.27, 12.031], [-6.189, -1.142, 13.52], [-0.731, -3.988, 13.493], [-6.653, -6.755, 13.5], [-3.538, -6.562, 13.526], [-3.578, -3.844, 13.616], [-0.812, -9.485, 13.538], [-6.676, -9.562, 13.617], [-0.367, -1.086, 13.574], [-3.856, -9.553, 13.535], [-6.572, -3.982, 13.597], [-3.376, -1.111, 13.622], [-0.798, -6.754, 13.784], [-5.373, -11.008, 15.332], [-4.932, -2.518, 15.359], [0.675, -5.356, 15.403], [0.618, -8.184, 15.408], [-2.223, -5.264, 15.426], [-5.21, -8.181, 15.402], [-5.051, -5.314, 15.436], [-2.531, -10.956, 15.42], [-2.011, -2.469, 15.463], [0.493, -10.91, 15.515], [-2.26, -8.081, 15.491], [-7.748, -2.491, 15.501], [-3.894, -9.58, 17.373], [-3.372, -1.07, 17.382], [-6.619, -6.754, 17.362], [-0.665, -3.925, 17.38], [-6.4, -3.913, 17.424], [-3.685, -6.716, 17.402], [-0.394, -1.079, 17.419], [-0.951, -9.535, 17.403], [-0.793, -6.726, 17.431], [-6.719, -9.563, 17.448], [-3.545, -3.881, 17.441], [-6.222, -1.092, 17.428], [0.576, -8.137, 19.261], [-5.39, -10.966, 19.282], [-2.152, -5.309, 19.269], [-4.873, -2.488, 19.28], [0.695, -5.368, 19.254], [-5.256, -8.159, 19.256], [-2.027, -2.528, 19.261], [-2.567, -10.994, 19.267], [-2.273, -8.089, 19.268], [0.437, -10.924, 19.259], [-5.0, -5.279, 19.273], [-7.708, -2.446, 19.282], [-0.78, -6.729, 21.104], [-6.758, -9.54, 21.074], [-3.506, -3.887, 21.09], [-6.21, -1.072, 21.114], [-0.938, -9.534, 21.137], [-0.407, -1.051, 21.142], [-3.656, -6.712, 21.143], [-6.385, -3.902, 21.139], [-6.606, -6.744, 21.154], [-3.894, -9.558, 21.143], [-0.627, -3.92, 21.132], [-3.339, -1.071, 21.149], [-2.519, -10.949, 23.088], [-1.98, -2.489, 23.053], [-5.234, -8.137, 23.077], [0.725, -5.343, 23.078], [-5.016, -5.291, 23.052], [-2.298, -8.115, 23.086], [-7.724, -2.459, 23.05], [0.427, -10.947, 23.092], [0.594, -8.151, 23.139], [-5.409, -10.935, 23.141], [-2.145, -5.319, 23.128], [-4.848, -2.469, 23.133]]}}], "notes_on_the_results": {"notes": ["in cells 1 and 3 the two interfaces together are rich in the semiconductor's anions, as the search could choose among a face's endings and add atoms; a real contact with fewer to draw on could have another barrier", "at electron barriers under 0.16 eV the Fermi level is inside r²SCAN's own conduction band, whose electrons may hold the barrier up", "the search could add or remove atoms at the chemical potentials given, as if from a reservoir, and the interface energy includes what that gained; had the two crystals been their only source, with pure elements left over, the same cells would give 1.31 J/m², or less if those elements reacted in turn", "the calculated gap is 0.2 to 0.4 eV narrower than the measured one"]}, "run_times": ["structure search with the learned potential PET-MAD, 3 runs (110 to 207 atoms): 735 to 1,702 s each on 16 vCPUs (AMD EPYC).", "r²SCAN relaxation in our DFT code, 2 runs (183 to 207 atoms): 248 to 283 s each on 60 vCPUs (AMD EPYC, Intel Xeon).", "r²SCAN single point in our DFT code (207 atoms): 2,857 s on 60 vCPUs (Intel Xeon).", "r²SCAN relaxation in our DFT code (110 atoms): 119 s on 16 vCPUs (AMD EPYC).", "r²SCAN single point in our DFT code (110 atoms): 373 s on 16 vCPUs (Intel Xeon).", "r²SCAN single point in our DFT code (183 atoms): 261 s on 60 vCPUs (AMD EPYC)."]}